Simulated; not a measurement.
{"formula": "Ca6Bi2AsP", "space_group": "P2_1/c", "property": "point defect", "of": {"defect": "C on As's site"}, "method": {"name": "HSE06 supercell at one k-point, with the atoms held where r²SCAN+rVV10 left them after a search in PBEsol, and corrected for its size", "program": "VASP 6.6.1, with our DFT code for the band gap and the permittivities, and pydefect 0.10.1 for the correction"}, "notes": ["Charges from +1 to −1 were calculated, in a supercell of 60 atoms whose images lie 10.9 Å apart. There, at one mean-value k-point, away from Γ, VASP relaxed nine defect structures with PBEsol, and then, with r²SCAN+rVV10, the best at each charge that the defect held. A relaxation stops, often at its first step in the second functional, once it is predicted to gain under 4 meV more in the first or 8 meV in the second, and that gain is counted. One that runs out of steps may have up to 50 meV left. The size correction (after Kumagai and Oba) uses a static permittivity of 17 to 25 by axis.", "Only the nearest neighbours are listed, so longer bonds may be left out.", "The remaining notes are on the crystal's structure and ground state.", "Without spin–orbit coupling, the gap in r²SCAN+rVV10 of a compound of Pb, Bi or Po can be far wider than the real one, as it is in PbTe and Bi₂Te₃.", "With spin–orbit coupling a gap in r²SCAN+rVV10 is usually too narrow, so it needn't be nearer the real one than the gap without."], "caution": "Some of these results are doubtful; see the notes after them.", "structure": {"cell": {"a": 7.514, "b": 7.875, "c": 13.065, "beta": 125.12}, "sites": [["Ca", "4e", 0.1447, 0.0444, 0.2525], ["Ca", "4e", 0.2504, 0.6944, 0.054], ["Ca", "4e", 0.3635, 0.1993, 0.0547], ["Bi", "4e", 0.2678, 0.0653, 0.7499], ["As", "2a", 0, 0, 0], ["P", "2d", 0.5, 0, 0.5]], "relaxed_in": "r²SCAN+rVV10", "starting_structure": "a calculated one from the Alexandria database"}, "values": {"host_band_gap_eV": 1.37, "stable_charges": [0, -1], "transition_levels": [{"charges": "0/-1", "above_valence_band_eV": 0.63, "below_conduction_band_eV": 0.74}]}, "ground_state": {"method": "r²SCAN+rVV10", "program": "our DFT code", "energy_above_hull_meV_per_atom": 6, "magnetic_order": "none"}, "notes_on_the_results": {"notes": ["VASP then ran HSE06 on four of the defect's structures and on the perfect cell, with the atoms held. Those are the states that were stable in r²SCAN or might become so, and the hybrid hasn't tested any other charge. The valence-band top is the perfect cell's highest level, moved by r²SCAN's step from its k-point to the true top, and the gap of 1.4 eV is HSE06's by our DFT code. These values leave out spin–orbit coupling, which narrows the ground state's gap by 0.28 eV.", "As the Fermi level rises through the gap, the defect's charge goes from 0 to −1. (0/−1) lies 0.63 eV above the valence-band top and 0.74 eV below the conduction-band bottom. No positive state was found to be stable in the gap (though +1 misses by under 0.01 eV).", "Counting from the valence-band top, the study from r²SCAN+rVV10's energies, in the same gap, has (+1/0) at 0.06 eV; (0/−1) at 0.63 eV.", "At a charge of −1, it has 6 Ca at 2.51 to 2.58 Å, where As had 6 Ca at 2.84 to 2.88 Å. At a charge of 0, with one unpaired electron and 68% of the atoms' spin on one C, it has 6 Ca at 2.55 to 2.66 Å, where As had 6 Ca at 2.84 to 2.88 Å.", "At a charge of +1 at least one starting structure didn't settle, or rearranged the whole cell, and is left out."], "on_the_method": {"known_error": "Only two deep acceptors' levels were checked, which were 0.06 and 0.13 eV deeper than measured."}}, "run_times": {"this_property": ["Our DFT code, r²SCAN single point (20 atoms, 18 k-points): 19 s on 4 vCPUs (AMD EPYC).", "Our DFT code, r²SCAN single point (20 atoms, 72 k-points): 20 s on 16 vCPUs (AMD EPYC).", "Our DFT code, r²SCAN single point with band energies (20 atoms, 18 k-points, bands at 53 k-points): 23 s on 16 vCPUs (AMD EPYC).", "Our DFT code, r²SCAN single point with band energies (20 atoms, 18 k-points, bands at 5 k-points): 26 s on 4 vCPUs (AMD EPYC).", "Our DFT code, HSE06 single point (20 atoms, 24 k-points): 3.4 min on 32 vCPUs (Intel Xeon).", "Our DFT code, r²SCAN single point with band energies (20 atoms, 36 k-points, bands at 4 k-points): 7 s on 16 vCPUs (AMD EPYC).", "Our DFT code, r²SCAN DFPT Γ-point phonons, permittivity and Born charges with their ground state (20 atoms, 36 k-points, further k-points of its own for the field's response): 4.8 min on 16 vCPUs (Intel Xeon).", "pydefect, finite-size charge corrections, 17 runs: 2 to 4 s each on 4 vCPUs, summing to 39 s.", "Its runs, timed or not, include those on the perfect crystal, and the semilocal search for the defect's structures."]}}